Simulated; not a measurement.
{"material": "amorphous SiO₂/largely crystalline HfO₂ with an oxide layer of 75% La and 25% Sm", "family": "dipole layers between amorphous silica and largely crystalline hafnia", "design": {"dopant": "La", "codopant": "Sm", "share": 25}, "added_cations_1e14_per_cm2": {"La": 5.44, "Sm": 1.81}, "method": "Learned potentials made this structure. NEP89 quenched the two films, and PET-MAD relaxed them, and then, with every mass set to 25 u, melted the middle of the stack at 5000 K, held it at 3200 K for 4.5 ps, cooled it to 1400 K in 9 ps and then to 100 K, and relaxed it. r²SCAN in our DFT code at 500 eV (PAW, Γ point, dipole correction) then relaxed it for up to 12 steps, towards 0.12 eV/Å. Atoms tagged 0 stayed where the potentials put them, and those tagged 2 moved as one body. The undoped stacks' and crystalline oxides' values were calculated beforehand in our DFT code, with the same PAW files. A threshold shift is the vacuum step of a blank, which is the same stack with a layer of HfO₂, less this stack's. The learned potential is poor for open 4f shells, so it melted Y in place of Sm, and only the DFT relaxation tells the two apart. There Sm is trivalent, with its 4f electrons held in the core, so their levels are left out of the gap.", "check_against_measurements": "This method missed its check: for six elements, differences between mean shifts were 0.32 V off, where 0.25 was allowed and predicting no change gives 0.44. That supports a large change's direction, and not its size. The other quantities are unchecked. No measured shift was compared for Sm.", "limits": "There is no silicon channel, gate metal or fixed charge, and the layer was put at the interface by hand. The potentials have no explicit long-range electrostatics. PET-MAD's energies favour large dipoles more than r²SCAN's do, so it probably exaggerates differences between layers. The slab's free faces can set its gap. The melt's height is fixed by an assumed volume for each oxide, which the added thickness mostly repeats.", "note": "This is one small glass. Its step scatters from glass to glass by 0.6 to 1.2 V, depending on the layer, so only the mean of many is a prediction. A state's shares are as our DFT code divides it among the atoms, and another division would give other shares.", "caution": "Some of these results are doubtful; see the notes after them.", "zero_of_the_shifts": "The blank only adds HfO₂ to HfO₂, which should shift nothing, yet its vacuum step lies 0.26 ± 0.05 V from that of the stack with no layer, for an unknown cause. So the zero of these shifts is unsure by about that much, and those from the blank were mostly more negative than the measured ones.", "threshold_shift_of_all_cells_V": {"mean": -0.629, "standard_error": 0.072, "cells": 127, "mean_from_the_stack_with_no_layer": -0.373}, "r2SCAN": {"vacuum_step_hafnia_less_silica_eV": -0.786, "slab_gap_eV": 4.111, "highest_filled_state_shares": {"O": 0.95, "Si": 0.0, "Hf": 0.05, "La": 0.0, "Sm": 0.0}, "lowest_empty_state_shares": {"O": 0.37, "Si": 0.0, "Hf": 0.57, "La": 0.06, "Sm": 0.0}, "threshold_shift_V": -0.637, "largest_force_left_eV_per_angstrom": 0.113, "dopants": {"La": {"effective_coordination_number": 4.91, "oxygen_bond_angstrom": 2.393, "share_of_its_oxygens_on_Si": 0.44, "share_of_its_oxygens_on_Hf": 0.63}, "Sm": {"effective_coordination_number": 6.03, "oxygen_bond_angstrom": 2.387, "share_of_its_oxygens_on_Si": 0.43, "share_of_its_oxygens_on_Hf": 0.86}}, "Si_O_Si_bridges": 40, "oxygens_on_one_Si": 16, "O_O_bonds": 0}, "structure_from_the_learned_potentials": {"cell_angstrom": [10.5, 10.5, 30.0], "elements": "O O Si O O O O O O Si Si O Si Si Si O O O Si O O O Si O O O Si Si O O Si O O O Si O Si O O Si O O O O O Si O Si O Si Si O O Si Si Si O O O O O Si O O O O Si Si O O O O Hf Hf O Hf O O Hf O Hf O O Hf Hf O Hf O Hf O O O O O O Hf O O O O O Hf O Hf O O Hf Hf O O Hf O O O O O O O O O Hf O O O O Hf O O Hf Hf Hf O O Hf O Hf Hf O O O O O Hf O O O O O O O La La Sm La O La O O O O La O La Sm", "tags": "10000100011111010100010000011110100100011101110110011100100100010010101011121212111122212122221111112211112121212221212212112212111122222222112211111111111111111111", "positions_angstrom": [[4.987, 4.263, 10.326], [2.27, 1.735, 8.639], [4.449, 5.534, 6.442], [8.019, 7.15, 5.449], [8.524, 3.012, 6.674], [9.344, 4.582, 11.386], [5.318, 6.712, 5.701], [0.569, 9.319, 8.889], [6.514, 10.289, 7.94], [2.872, 0.799, 9.888], [6.079, 6.494, 13.165], [5.832, 8.611, 9.985], [4.16, 2.724, 14.036], [7.246, 6.762, 15.788], [6.81, 8.898, 8.757], [8.307, 1.178, 14.716], [5.598, 1.404, 6.076], [8.336, 9.083, 9.409], [6.651, 0.181, 6.341], [6.735, 7.722, 7.647], [9.37, 0.597, 8.093], [6.041, 7.845, 15.985], [8.494, 4.187, 7.786], [1.124, 5.967, 8.565], [9.398, 8.479, 7.14], [2.342, 7.92, 7.418], [1.857, 1.486, 7.052], [10.131, 3.523, 10.363], [4.334, 1.288, 10.459], [4.567, 6.615, 13.633], [9.786, 0.98, 15.369], [7.057, 4.287, 8.487], [4.288, 3.834, 12.851], [2.818, 5.676, 6.348], [5.484, 4.293, 8.831], [0.936, 7.271, 15.618], [4.62, 2.615, 6.574], [8.17, 0.663, 5.905], [8.886, 5.684, 7.37], [5.68, 8.93, 11.574], [6.976, 5.491, 16.791], [6.261, 2.532, 11.828], [1.88, 10.378, 6.82], [6.565, 7.894, 12.437], [1.083, 10.228, 18.622], [1.596, 5.605, 10.073], [4.791, 5.529, 8.037], [10.207, 5.694, 12.238], [4.176, 9.105, 12.018], [1.972, 9.331, 8.053], [1.638, 6.504, 7.098], [9.952, 2.063, 10.951], [8.72, 7.466, 15.886], [5.504, 4.02, 11.806], [9.27, 1.555, 6.77], [6.573, 7.714, 6.027], [2.953, 6.316, 10.454], [0.367, 1.914, 6.493], [4.869, 4.063, 5.842], [2.626, 2.537, 14.472], [4.868, 2.918, 8.176], [9.285, 6.987, 6.488], [3.149, 9.836, 9.045], [9.689, 4.345, 15.613], [9.59, 3.572, 8.814], [6.321, 9.27, 5.555], [5.253, 1.218, 11.783], [9.541, 9.507, 8.396], [2.022, 0.427, 11.211], [3.066, 2.214, 6.254], [1.2, 4.047, 10.325], [0.346, 6.641, 6.096], [6.744, 1.923, 18.975], [8.676, 6.982, 20.173], [10.395, 0.684, 20.842], [3.174, 0.777, 23.014], [7.889, 8.71, 19.292], [8.424, 9.869, 22.535], [4.602, 9.804, 20.414], [6.673, 7.464, 24.548], [10.234, 8.264, 14.387], [7.786, 3.517, 18.388], [0.894, 3.266, 19.425], [8.62, 10.153, 20.434], [10.174, 6.025, 23.025], [3.17, 4.651, 24.498], [8.428, 3.36, 24.121], [0.222, 1.774, 14.232], [4.926, 8.612, 24.119], [0.785, 4.868, 13.146], [1.426, 7.141, 22.732], [4.923, 1.895, 22.728], [4.925, 7.143, 22.73], [3.172, 9.901, 24.482], [10.047, 8.595, 20.605], [6.52, 5.082, 18.772], [3.028, 0.474, 20.895], [3.104, 5.795, 20.806], [4.626, 5.646, 18.136], [6.572, 0.451, 20.622], [10.173, 7.463, 24.548], [3.174, 6.024, 23.025], [10.218, 5.895, 20.94], [0.87, 3.747, 14.72], [3.067, 10.142, 15.479], [8.836, 6.091, 18.52], [6.673, 6.027, 23.022], [2.798, 10.323, 17.412], [10.178, 2.21, 24.541], [6.932, 6.015, 20.549], [8.424, 8.615, 24.12], [6.598, 1.256, 17.198], [8.429, 4.619, 22.542], [1.428, 1.895, 22.723], [1.42, 9.866, 22.534], [2.073, 1.755, 17.47], [6.676, 9.907, 24.491], [5.354, 3.366, 19.054], [4.93, 9.868, 22.536], [10.179, 4.653, 24.499], [1.312, 9.599, 20.547], [3.174, 2.207, 24.548], [1.886, 4.668, 16.152], [1.751, 8.585, 13.542], [4.92, 4.617, 22.542], [4.924, 3.36, 24.123], [10.074, 9.753, 12.913], [6.675, 4.654, 24.493], [1.34, 4.94, 20.374], [3.485, 6.988, 19.081], [0.238, 1.621, 18.572], [3.057, 8.293, 17.54], [8.423, 7.144, 22.731], [10.176, 0.776, 23.015], [6.674, 2.213, 24.544], [1.424, 8.61, 24.119], [6.674, 0.778, 23.016], [3.177, 7.461, 24.551], [10.174, 9.905, 24.49], [8.426, 1.894, 22.728], [4.49, 0.161, 18.504], [1.597, 6.042, 18.689], [1.427, 3.359, 24.121], [1.424, 4.615, 22.54], [9.846, 1.843, 16.754], [9.55, 6.845, 13.117], [8.701, 1.055, 19.032], [5.077, 3.056, 15.313], [0.517, 6.478, 11.028], [10.414, 10.019, 15.558], [3.227, 7.628, 15.173], [2.165, 8.346, 11.264], [1.938, 0.342, 13.647], [7.597, 3.202, 15.957], [6.424, 5.264, 12.143], [8.757, 0.817, 12.308], [7.101, 6.063, 14.342], [2.955, 8.486, 20.429], [6.335, 10.477, 11.771], [5.216, 8.214, 19.33], [6.427, 9.349, 17.563], [4.411, 1.279, 13.194], [3.563, 3.546, 17.26], [10.467, 5.95, 16.986]]}, "structure_after_r2SCAN": {"cell_angstrom": [10.5, 10.5, 30.0], "elements": "O O Si O O O O O O Si Si O Si Si Si O O O Si O O O Si O O O Si Si O O Si O O O Si O Si O O Si O O O O O Si O Si O Si Si O O Si Si Si O O O O O Si O O O O Si Si O O O O Hf Hf O Hf O O Hf O Hf O O Hf Hf O Hf O Hf O O O O O O Hf O O O O O Hf O Hf O O Hf Hf O O Hf O O O O O O O O O Hf O O O O Hf O O Hf Hf Hf O O Hf O Hf Hf O O O O O Hf O O O O O O O La La Sm La O La O O O O La O La Sm", "tags": "10000100011111010100010000011110100100011101110110011100100100010010101011121212111122212122221111112211112121212221212212112212111122222222112211111111111111111111", "positions_angstrom": [[4.977, 4.29, 10.319], [2.27, 1.735, 8.639], [4.449, 5.534, 6.442], [8.019, 7.15, 5.449], [8.524, 3.012, 6.674], [9.335, 4.661, 11.36], [5.318, 6.712, 5.701], [0.569, 9.319, 8.889], [6.514, 10.289, 7.94], [2.881, 0.805, 9.878], [6.055, 6.586, 13.163], [5.839, 8.644, 9.998], [4.146, 2.825, 14.043], [7.224, 6.889, 15.767], [6.81, 8.898, 8.757], [8.271, 1.244, 14.771], [5.598, 1.404, 6.076], [8.336, 9.074, 9.399], [6.651, 0.181, 6.341], [6.735, 7.722, 7.647], [9.37, 0.597, 8.093], [6.052, 8.006, 15.964], [8.494, 4.187, 7.786], [1.124, 5.967, 8.565], [9.398, 8.479, 7.14], [2.342, 7.92, 7.418], [1.857, 1.486, 7.052], [10.121, 3.569, 10.372], [4.33, 1.325, 10.457], [4.545, 6.706, 13.637], [9.759, 1.078, 15.418], [7.057, 4.287, 8.487], [4.294, 3.925, 12.851], [2.818, 5.676, 6.348], [5.484, 4.293, 8.831], [0.931, 7.397, 15.663], [4.62, 2.615, 6.574], [8.17, 0.663, 5.905], [8.886, 5.684, 7.37], [5.692, 9.015, 11.578], [6.94, 5.626, 16.771], [6.261, 2.614, 11.825], [1.88, 10.378, 6.82], [6.564, 7.992, 12.462], [1.023, 10.408, 18.653], [1.603, 5.618, 10.074], [4.791, 5.529, 8.037], [10.199, 5.765, 12.23], [4.188, 9.199, 12.016], [1.972, 9.331, 8.053], [1.638, 6.504, 7.098], [9.931, 2.125, 10.997], [8.71, 7.564, 15.848], [5.502, 4.105, 11.803], [9.27, 1.555, 6.77], [6.573, 7.714, 6.027], [2.968, 6.321, 10.44], [0.367, 1.914, 6.493], [4.869, 4.063, 5.842], [2.601, 2.654, 14.435], [4.868, 2.918, 8.176], [9.285, 6.987, 6.488], [3.149, 9.836, 9.045], [9.668, 4.423, 15.627], [9.59, 3.572, 8.814], [6.321, 9.27, 5.555], [5.246, 1.301, 11.785], [9.541, 9.507, 8.396], [2.013, 0.432, 11.176], [3.066, 2.214, 6.254], [1.197, 4.068, 10.333], [0.346, 6.641, 6.096], [6.715, 2.139, 19.036], [8.566, 7.222, 20.252], [10.352, 0.916, 20.864], [3.099, 1.014, 23.049], [7.811, 8.95, 19.34], [8.349, 10.105, 22.57], [4.513, 10.047, 20.453], [6.598, 7.7, 24.583], [10.238, 8.347, 14.4], [7.768, 3.709, 18.407], [0.796, 3.529, 19.403], [8.553, 10.383, 20.475], [10.099, 6.261, 23.06], [3.095, 4.887, 24.534], [8.352, 3.597, 24.156], [0.168, 1.909, 14.294], [4.85, 8.848, 24.154], [0.761, 4.934, 13.149], [1.35, 7.377, 22.768], [4.848, 2.132, 22.763], [4.849, 7.38, 22.765], [3.097, 10.138, 24.517], [9.968, 8.824, 20.654], [6.532, 5.311, 18.794], [2.941, 0.712, 20.926], [3.037, 6.015, 20.861], [4.62, 5.878, 18.179], [6.508, 0.687, 20.67], [10.097, 7.7, 24.583], [3.099, 6.26, 23.06], [10.145, 6.135, 20.957], [0.864, 3.857, 14.758], [3.032, 10.256, 15.504], [8.61, 6.32, 18.591], [6.598, 6.264, 23.057], [2.719, 10.481, 17.425], [10.103, 2.447, 24.577], [6.841, 6.236, 20.621], [8.349, 8.851, 24.155], [6.538, 1.438, 17.277], [8.354, 4.856, 22.577], [1.353, 2.131, 22.758], [1.344, 10.103, 22.57], [2.035, 1.937, 17.512], [6.601, 10.143, 24.526], [5.34, 3.586, 19.08], [4.854, 10.104, 22.571], [10.104, 4.889, 24.534], [1.235, 9.804, 20.59], [3.099, 2.444, 24.583], [1.887, 4.79, 16.176], [1.731, 8.611, 13.539], [4.844, 4.853, 22.578], [4.848, 3.596, 24.158], [10.074, 9.882, 12.963], [6.599, 4.89, 24.528], [1.268, 5.166, 20.418], [3.462, 7.187, 19.152], [0.2, 1.814, 18.631], [3.072, 8.464, 17.572], [8.348, 7.38, 22.766], [10.101, 1.012, 23.05], [6.599, 2.45, 24.579], [1.349, 8.847, 24.155], [6.599, 1.014, 23.052], [3.101, 7.697, 24.586], [10.098, 10.141, 24.525], [8.35, 2.131, 22.764], [4.388, 0.348, 18.526], [1.565, 6.268, 18.75], [1.352, 3.596, 24.156], [1.349, 4.852, 22.575], [9.799, 1.926, 16.806], [9.562, 6.937, 13.097], [8.655, 1.284, 19.086], [5.045, 3.17, 15.328], [0.535, 6.513, 11.014], [10.411, 10.119, 15.575], [3.232, 7.766, 15.224], [2.208, 8.342, 11.292], [1.873, 0.447, 13.601], [7.567, 3.305, 16.001], [6.399, 5.373, 12.115], [8.7, 0.912, 12.362], [7.083, 6.16, 14.332], [2.887, 8.715, 20.458], [6.334, 10.562, 11.755], [5.168, 8.436, 19.426], [6.304, 9.508, 17.605], [4.429, 1.379, 13.207], [3.557, 3.707, 17.335], [10.399, 6.069, 17.063]]}, "notes_on_the_results": {"known_limit": "Where our DFT code holds a lanthanide's 4f shell in the core, it uses pslibrary's PAW files with an added f projector. That projector was set by agreement with VASP, so a repeat in VASP isn't wholly independent. "}, "run_times": ["melt and quench of 2 cells with the learned potential PET-MAD, 64 runs (164 atoms): 2,258 to 6,462 s each on 4 vCPUs (AMD EPYC, Intel Xeon).", "r²SCAN relaxation in our DFT code, 128 runs (164 atoms): 135 to 974 s each on 16 vCPUs (AMD EPYC, Intel Xeon).", "HSE06 single point in our DFT code, 4 runs (164 atoms): 419 to 680 s each on 16 vCPUs (AMD EPYC, Intel Xeon)."]}